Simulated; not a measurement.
{"formula": "Co3Mn(PO4)4", "space_group": "Pm", "property": "band gap", "method": {"name": "HSE06, without phonons or spin–orbit coupling", "program": "dft", "known_error": "In our tests on 44 magnetic insulators of 3d metals, HSE06 missed the measured gap, mostly an edge of absorption, by 0.7 eV on average, and was usually too wide."}, "notes": ["Whether the gap is direct is judged in the zone of the magnetic cell, which is twice as large as the crystal's primitive cell and folds its bands.", "The remaining notes are on the crystal's structure and ground state.", "r²SCAN+U can choose the wrong magnetic order, or give one to a crystal that really has none."], "structure": {"cell": {"a": 4.781, "b": 5.83, "c": 9.62, "beta": 90.06}, "sites": [["Co", "1a", 0, 0, 0], ["Co", "1a", 0.3885, 0, 0.5059], ["Co", "1b", 0.4974, 0.5, 0.9604], ["Mn", "1b", 0.8703, 0.5, 0.4511], ["P", "1a", 0.5622, 0, 0.8241], ["P", "1a", 0.8401, 0, 0.3217], ["P", "1b", 0.0602, 0.5, 0.138], ["P", "1b", 0.3352, 0.5, 0.6366], ["O", "1a", 0.1528, 0, 0.3502], ["O", "1a", 0.2482, 0, 0.8524], ["O", "1a", 0.6062, 0, 0.6668], ["O", "1a", 0.7926, 0, 0.1649], ["O", "1b", 0.1065, 0.5, 0.2953], ["O", "1b", 0.2958, 0.5, 0.7947], ["O", "1b", 0.651, 0.5, 0.6102], ["O", "1b", 0.7461, 0.5, 0.1099], ["O", "2c", 0.2122, 0.2939, 0.0686], ["O", "2c", 0.1862, 0.2925, 0.5686], ["O", "2c", 0.713, 0.2065, 0.8933], ["O", "2c", 0.6871, 0.2053, 0.3918]], "relaxed_in": "r²SCAN+U (U = 2.3 eV on Co and 1.7 eV on Mn)", "starting_structure": "a calculated one from the Materials Project"}, "values": {"band_gap_eV": 2.21, "gap_type": "indirect", "least_direct_gap_eV": 2.34, "sizes_of_the_largest_moments_within_atomic_spheres_μB": {"Mn": 3.27, "Co": 3.07, "O": 0.15}}, "ground_state": {"method": "r²SCAN+U", "program": "dft", "energy_above_hull_meV_per_atom": 45, "band_gap_eV": 0.8, "magnetic_order": "antiferromagnetic", "kind_of_order_is_decided_in_this_method": false}, "run_times": {"this_property": ["HSE06 single point with band energies (48 atoms, 18 k-points, bands at 6 k-points, spin-polarised): 1.8 min on 32 vCPUs (AMD EPYC)."]}}